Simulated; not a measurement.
{"formula": "Pd4GeSe8", "space_group": "R-3m", "property": "relaxed structure and formation energy", "method": {"name": "r²SCAN", "program": "dft", "known_error": "On compounds other than oxides and halides in our tests, it missed measured formation enthalpies by 0.06 eV per atom and volumes by 1.6% on average. Its competing phases and elements may have used any of our builds. Put on one zero, their energies agreed within 0.13 meV per atom in nine of ten, but about one magnetic run in fifty ended in another state."}, "notes": ["A learned potential took the relaxation's first steps, and DFT finished it. No distortion of lower symmetry was looked for, except any that an order of spins or orbitals brings, so the crystal may be unstable against one.", "The hull is built from a list of measured and predicted phases of these elements, in the same method. Most of those were relaxed by a learned potential and then loosely by DFT, which in a few left the potential's cell as it was.", "In our tests the cohesive energies of 22 transition metals missed by 0.4 eV per atom on average, and a compound carries its elements' errors in proportion.", "The states at the Fermi level are averaged over about 0.1 eV.", "A label such as Pd1 counts that element's sites, in the structure's order.", "Our list of phases has no other structure of this formula, so none was compared."], "structure": {"cell": {"a": 7.472, "c": 17.909}, "sites": [["Pd", "3a", 0, 0, 0], ["Pd", "9e", 0.5, 0, 0], ["Ge", "3b", 0, 0, 0.5], ["Se", "6c", 0, 0, 0.2591], ["Se", "18h", 0.1618, 0.8382, 0.5907]], "relaxed_in": "r²SCAN", "before_relaxation": {"source": "a calculated one from the Alexandria database", "space_group": "R-3m", "cell": {"a": 7.57, "c": 18.053}, "sites": [["Pd", "3a", 0, 0, 0], ["Pd", "9e", 0.5, 0, 0], ["Ge", "3b", 0, 0, 0.5], ["Se", "6c", 0, 0, 0.2603], ["Se", "18h", 0.1615, 0.8385, 0.5919]]}}, "values": {"formation_energy_eV_per_atom": -0.263, "energy_above_hull_meV_per_atom": 88, "cohesive_energy_eV_per_atom": 3.38, "band_gap_eV": 0.0, "states_at_fermi_level_per_eV_per_atom": 0.42, "unenhanced_sommerfeld_coefficient_mJ_per_K2_per_mol_of_atoms": 0.99, "density_g_per_cm3": 6.5, "volume_Å3_per_atom": 22.2, "magnetic_order": "none", "dimensions_of_bonding": 3, "is_polar": false, "nearest_neighbours_Å": {"Pd–Se": 2.52, "Ge–Se": 2.65}, "neighbours": {"Pd1": "6 Se at 2.60 Å [PdSe₆ octahedron, angles 85 to 95°]", "Pd2": "6 Se (4 at 2.52 and 2 at 2.53 Å) [PdSe₆ octahedron, angles 85 to 95°]", "Ge": "6 Se at 2.65 Å [GeSe₆ octahedron, angles 86 to 94°]", "Se1": "3 Pd at 2.53 Å", "Se2": "3 Pd (2 at 2.52 and 1 at 2.60 Å) and 1 Ge at 2.65 Å"}, "shortest_distances_of_other_pairs_Å": {"Pd–Ge": 3.68, "Pd–Pd": 3.74}, "lowest_mixture_of_other_formulas": [{"formula": "PdSe2", "space_group": "Pbca", "share_of_atoms": 0.462, "formation_energy_eV_per_atom": -0.325, "structure_is_from": "the Materials Project"}, {"formula": "PdGeSe3", "space_group": "C2/m", "share_of_atoms": 0.385, "formation_energy_eV_per_atom": -0.366, "structure_is_from": "Alexandria"}, {"formula": "PdSe", "space_group": "P4_2/m", "share_of_atoms": 0.154, "formation_energy_eV_per_atom": -0.389, "structure_is_from": "the Materials Project"}], "energy_above_that_mixture_meV_per_atom": 88}, "notes_on_the_results": {"notes": ["Through its 6 Se, Pd1 shares edges with 6 Pd, and corners with 6 Ge. Through its 6 Se, Pd2 shares edges with 6 Pd and 2 Ge. Through its 6 Se, Ge shares edges with 6 Pd, and corners with 6 Pd.", "The formation energy is relative to fcc Pd (ferromagnetic in r²SCAN, unlike the real metal; the moments lower that metal by about 10 meV per Pd atom), diamond Ge and trigonal Se.", "No lower state came from starting with parallel or opposed spins."]}, "run_times": {"relaxation_and_ground_state": ["The learned potential PET-MAD, first guess at the structure, which DFT may not use (13 atoms): 12 s on 4 vCPUs (AMD EPYC).", "r²SCAN single point, 7 runs (13 atoms): from 15 s (5×5×5 k-mesh, light settings) to 36 s (7×7×7 k-mesh) on 4 vCPUs (Intel Xeon), summing to 2.9 min.", "r²SCAN single point, 3 runs (26 atoms, 64 k-points, spin-polarised, light settings): 26 to 49 s each on 16 vCPUs (Intel Xeon), summing to 1.8 min.", "r²SCAN relaxation, 2 runs (13 atoms, 5 steps): 11 s (5×5×5 k-mesh) and 24 s (7×7×7 k-mesh) on 16 vCPUs (Intel Xeon).", "r²SCAN single point with band energies (13 atoms, 196 k-points, bands at 101 k-points): 15 s on 16 vCPUs (AMD EPYC).", "Together these used 55 vCPU-minutes."]}}